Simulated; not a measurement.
{"formula": "TaMoTe4", "space_group": "Pmn2_1", "property": "plasma frequency and Fermi velocity", "method": {"name": "r²SCAN+rVV10", "program": "The DFT code and BoltzTraP2 26.3.1", "known_error": "In our tests on 28 metals, its plasma frequencies missed the measured ones by 13% in the median and were mostly too high, most of all in the magnets Fe and FeSn, at 1.7 and 2.6 times the measured."}, "notes": ["BoltzTraP2 interpolated the bands from 315 irreducible k-points. The sums over the Fermi surface are at 300 K, without spin–orbit coupling. The plasma frequency is Drude's, unscreened. All electrons are taken to have one mean free path λ, which isn't calculated. Correlations that make electrons heavier are left out."], "values": {"plasma_frequency_eV": 2.26, "rms_fermi_velocity_1e5_m_per_s": 3.71, "resistivity_times_mean_free_path_1e-16_ohm_m2": 37.6, "lowest_plasma_frequency_eV": 1.28, "highest_plasma_frequency_eV": 3.16, "resistivity_times_mean_free_path_along_best_axis_1e-16_ohm_m2": 21.1, "resistivity_times_mean_free_path_along_worst_axis_1e-16_ohm_m2": 101}, "structure": {"cell": {"a": 3.545, "b": 6.506, "c": 13.557}, "sites": [["Ta", "2a", 0, 0.0644, 0], ["Mo", "2a", 0, 0.5756, 0.4866], ["Te", "2a", 0, 0.1884, 0.3906], ["Te", "2a", 0, 0.3279, 0.8417], ["Te", "2a", 0, 0.6673, 0.0964], ["Te", "2a", 0, 0.8332, 0.6469]], "relaxed_in": "r²SCAN+rVV10", "starting_structure": "a calculated one, made by putting other elements into a structure from the Materials Project or the Crystallography Open Database and relaxing it with the learned potential PET-OMat"}, "ground_state": {"method": "r²SCAN+rVV10", "program": "dft", "energy_above_hull_meV_per_atom": 6, "magnetic_order": "none"}, "notes_on_the_results": {"notes": ["The plasma frequency is 3.16 eV along a, 1.92 along b and 1.28 along c, with a root mean square of 2.26. On their own k-mesh, these sums have 0.37 states per eV and atom at the Fermi level.", "The resistivity times λ is 21.1 × 10⁻¹⁶ Ω m² along a, 44.2 along b and 101 along c, with a harmonic mean of 37.6."]}, "run_times": {"this_property": ["r²SCAN+rVV10 single point with band energies, 5 runs (12 atoms, 144 k-points): from 16 s (bands at 136 k-points) to 60 s (bands at 320 k-points) on 16 vCPUs (AMD EPYC), summing to 3.4 min.", "BoltzTraP2, band interpolation and Boltzmann transport, 3 runs (12 atoms): from 2 s (8 bands, 56 irreducible k-points) to 2 s (9 bands, 315 irreducible k-points) on 4 vCPUs (Intel Xeon), summing to 6 s.", "Together these used 55 vCPU-minutes."]}}